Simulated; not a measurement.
{"formula": "Fe12SiB5", "space_group": "Immm", "property": "electric field gradients and quadrupole couplings", "method": {"name": "r²SCAN", "program": "dft", "known_error": "In our tests on 74 crystals, none a known magnet or with a U, 83 quadrupole couplings lay typically 10% from the measured ones, but small ones can be far off, and in four salts with nearly degenerate d orbitals Fe's Mössbauer splittings were mostly 1.6 to 3 times too large."}, "notes": ["The gradients are for atoms at rest. Vzz is the tensor's principal value of largest size. A coupling is the size of eQVzz/h, for the isotope's tabulated quadrupole moment Q (Stone, IAEA, INDC(NDS)-0833, 2021). A site's number counts its element's sites in the structure's order.", "The gradients are those of the magnetic state, whose order, uneven filling of the orbitals or slight distortion can give a site a gradient or an asymmetry that the structure's symmetry forbids. Where it makes a site's atoms differ, the largest is given. An NQR line leaves out the hyperfine field of that order, which would split it.", "The remaining notes are on the crystal's structure and ground state.", "r²SCAN puts the magnetic metals Cr, Fe and Co too low in energy beside many of their compounds, so one that has been made can seem unstable, most of all where that element is among its competing phases.", "r²SCAN can give a metal moments that are too large, or that the real one lacks, and can choose the wrong order."], "caution": "Some of these results are doubtful; see the notes after them.", "values": {"sites": {"Fe1": {"Vzz_1e21_V_per_m2": 3.46, "asymmetry": 0.07}, "Fe2": {"Vzz_1e21_V_per_m2": 3.36, "asymmetry": 0.0}, "Fe3": {"Vzz_1e21_V_per_m2": 3.77, "asymmetry": 0.3}, "Si": {"Vzz_1e21_V_per_m2": 2.73, "asymmetry": 0.38}, "B1": {"Vzz_1e21_V_per_m2": -0.99, "asymmetry": 0.03, "Vzz_axis": "along a", "isotope": "11B", "quadrupole_coupling_size_MHz": 0.971, "highest_NQR_line_MHz": 0.486}, "B2": {"Vzz_1e21_V_per_m2": 0.73, "asymmetry": 0.08, "Vzz_axis": "along b (towards a neighbouring B)", "isotope": "11B", "quadrupole_coupling_size_MHz": 0.719, "highest_NQR_line_MHz": 0.36}, "B3": {"Vzz_1e21_V_per_m2": 0.39, "asymmetry": 0.42, "Vzz_axis": "along b", "isotope": "11B", "quadrupole_coupling_size_MHz": 0.379, "highest_NQR_line_MHz": 0.195}}}, "structure": {"cell": {"a": 6.544, "b": 6.84, "c": 7.772}, "sites": [["Fe", "8l", 0, 0.2047, 0.2579], ["Fe", "8m", 0.3009, 0, 0.1748], ["Fe", "8n", 0.2245, 0.316, 0], ["Si", "2a", 0, 0, 0], ["B", "2c", 0.5, 0.5, 0], ["B", "4h", 0, 0.362, 0.5], ["B", "4j", 0.5, 0, 0.3832]], "relaxed_in": "r²SCAN", "starting_structure": "a calculated one from the Alexandria database"}, "ground_state": {"method": "r²SCAN", "program": "dft", "energy_above_hull_meV_per_atom": 102, "magnetic_order": "ferromagnetic"}, "notes_on_the_results": {"notes": ["By Löwdin's projections, B1's p orbital along the axis of Vzz holds 1.03 electrons, and the two across it 0.89 each on average; B2's p orbital along the axis of Vzz holds 0.84 electrons, and the two across it 1.02 each on average; B3's p orbital along the axis of Vzz holds 0.98 electrons, and the two across it 0.98 each on average. These counts move charge from anions to cations, so they compare only between sites with like neighbours, and to about 0.03 electron. In our tests an imbalance of under 0.2 electron followed the gradient poorly.", "At Fe1, Fe2, Fe3 and Si, a coarser mesh of k-points may change the gradient by up to a quarter, or by 0.04 × 10²¹ V/m² where it is small."]}, "run_times": {"this_property": ["r²SCAN single point with electric field gradients, 2 runs (18 atoms, spin-polarised): 54 s (8×8×8 k-mesh) and 94 s (1,152 k-points) on 16 vCPUs (AMD EPYC).", "r²SCAN single point (18 atoms, 8×8×8 k-mesh, spin-polarised): 84 s on 16 vCPUs (AMD EPYC).", "Together these used 62 vCPU-minutes."]}}